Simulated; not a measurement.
{"material": "amorphous Si₀.₇Ti₀.₃O₁.₂₂N₀.₅₂ on GaN", "family": "amorphous insulators on GaN and silicon carbide", "design": {"channel": "GaN", "host": "Si", "guest": "Ti", "share": 0.3, "nitrogen": 0.3}, "what": "one periodic stack of amorphous Si₀.₇Ti₀.₃O₁.₂₂N₀.₅₂ and GaN(0001), with two interfaces", "formula": "Ga120Ti14H18N146O62Si32", "method": "Quenched from the melt with the learned potential PET-MAD, and partly relaxed in r²SCAN with the channel's inner planes held. The barriers use this stack's line-up, HSE06 edges for the channel, and dielectric-dependent PBE0 edges for the vibrating glass. The channel is two mirrored halves, whose backs are capped with hydrogen and face each other across a gap.", "check_against_measurements": {"summary": "Barriers for holes were compared with 18 photoemission values from three groups, mostly of simple oxides on GaN. A change of insulator within one group's values was 0.63 eV off, against 1.03 eV for predicting no change, but among the metal oxides alone it was hardly better than predicting no change. Barriers for electrons failed the same check (1.6 eV off, no better than no change), and oxynitrides, the interface's own dipole and the other properties are unchecked.", "properties": {"barrier for holes": {"bar": "missed, with an error in a change of 0.63 eV, where 0.5 was allowed and predicting no change gives 1.03", "least_change_taken_as_resolved": "0.65 eV"}}, "failed": {"barrier for electrons": "an error in a change of 1.63 eV, against a bar of 0.50 and 1.60 for predicting no change"}}, "known_limit": "Against 12 measured cases on GaN and SiC, ten of this method's conduction edges were within about 0.8 eV, as often high as low. MgO's was about 3 eV too low, and that of an oxide of Al and Ti 1.5 eV too high. So a change in the barrier for electrons between insulators was no better than predicting none.", "caveats": ["By our own rule, a cell is partly crystallised if its cations' strongest Bragg peak is over half a perfect crystal's. Glassy ones have 0.15 to 0.4 of it, and some lie between.", "The hybrid's gaps of these glasses can miss those of real films by about 2 eV either way. Silica's is 9.9 eV against a measured 8.9 (Afanas'ev and Stesmans, 2000), and MgO's barriers on GaN are 2.3 eV for holes and 0.1 for electrons, against a measured 1.2 and 2.8 (Supardan and colleagues, 2019)."], "against_photoemission": "This very pair wasn't compared. In the check's SiO₂ on GaN, the barrier for holes is within 0.1 eV of the median of 2 series of measurements (whose values span 1.2 eV). Nitrogen moves the valence edge, and this design may miss by another amount.", "quench_ps": 13.8, "partly_crystallised": false, "strongest_bragg_peak_of_the_cations": 0.214, "barriers_ev": {"electrons": 1.529, "holes": 0.35}, "r2scan_gap_at_one_k_point_ev": 1.405, "largest_force_left_ev_angstrom": 0.061, "structure_from_learned_potential": {"lattice_angstrom": [[9.567, 5.524, 0.0], [-9.567, 5.524, 0.0], [0.0, 0.0, 47.331]], "sites_fractional": [["Ga", 0.009, 0.5109, 0.5931], ["Ga", 0.1655, 0.8443, 0.5911], ["Ga", 0.9992, 0.9998, 0.5924], ["Ga", 0.1582, 0.328, 0.5919], ["Ga", 0.3434, 0.6703, 0.5866], ["Ga", 0.3418, 0.1829, 0.5907], ["Ga", 0.4962, 0.4904, 0.5987], ["Ga", 0.6715, 0.8326, 0.5933], ["Ga", 0.4927, 0.9914, 0.5953], ["Ga", 0.6768, 0.3353, 0.5904], ["Ga", 0.8304, 0.6672, 0.5943], ["Ga", 0.8256, 0.1607, 0.5931], ["N", 0.1791, 0.6789, 0.5789], ["N", 0.3365, 0.0094, 0.5798], ["N", 0.1653, 0.1648, 0.578], ["N", 0.3325, 0.4963, 0.5807], ["N", 0.5089, 0.8363, 0.5781], ["N", 0.5163, 0.343, 0.5781], ["N", 0.663, 0.6633, 0.5802], ["N", 0.8342, 1.0, 0.5792], ["N", 0.658, 0.1612, 0.5791], ["N", 0.8387, 0.5043, 0.5791], ["N", 0.9952, 0.8302, 0.5785], ["N", 0.9934, 0.335, 0.58], ["Ga", 0.1672, 0.668, 0.5371], ["Ga", 0.335, 0.0019, 0.5382], ["Ga", 0.1659, 0.1655, 0.5374], ["Ga", 0.3344, 0.4978, 0.5381], ["Ga", 0.5031, 0.8355, 0.537], ["Ga", 0.5029, 0.3359, 0.5376], ["Ga", 0.6658, 0.6655, 0.5392], ["Ga", 0.8334, 0.9997, 0.538], ["Ga", 0.6652, 0.1659, 0.538], ["Ga", 0.8338, 0.5013, 0.5379], ["Ga", 0.9983, 0.8323, 0.5377], ["Ga", 0.9984, 0.3333, 0.5384], ["N", 0.0, 0.5, 0.5244], ["N", 0.1667, 0.8333, 0.5244], ["N", 0.0, 0.0, 0.5244], ["N", 0.1667, 0.3333, 0.5244], ["N", 0.3333, 0.6667, 0.5244], ["N", 0.3333, 0.1667, 0.5244], ["N", 0.5, 0.5, 0.5244], ["N", 0.6667, 0.8333, 0.5244], ["N", 0.5, 0.0, 0.5244], ["N", 0.6667, 0.3333, 0.5244], ["N", 0.8333, 0.6667, 0.5244], ["N", 0.8333, 0.1667, 0.5244], ["Ga", 0.0, 0.5, 0.483], ["Ga", 0.1667, 0.8333, 0.483], ["Ga", 0.0, 0.0, 0.483], ["Ga", 0.1667, 0.3333, 0.483], ["Ga", 0.3333, 0.6667, 0.483], ["Ga", 0.3333, 0.1667, 0.483], ["Ga", 0.5, 0.5, 0.483], ["Ga", 0.6667, 0.8333, 0.483], ["Ga", 0.5, 0.0, 0.483], ["Ga", 0.6667, 0.3333, 0.483], ["Ga", 0.8333, 0.6667, 0.483], ["Ga", 0.8333, 0.1667, 0.483], ["N", 0.1667, 0.6667, 0.4695], ["N", 0.3333, 1.0, 0.4695], ["N", 0.1667, 0.1667, 0.4695], ["N", 0.3333, 0.5, 0.4695], ["N", 0.5, 0.8333, 0.4695], ["N", 0.5, 0.3333, 0.4695], ["N", 0.6667, 0.6667, 0.4695], ["N", 0.8333, 1.0, 0.4695], ["N", 0.6667, 0.1667, 0.4695], ["N", 0.8333, 0.5, 0.4695], ["N", 0.0, 0.8333, 0.4695], ["N", 1.0, 0.3333, 0.4695], ["Ga", 0.1667, 0.6667, 0.4282], ["Ga", 0.3333, 1.0, 0.4282], ["Ga", 0.1667, 0.1667, 0.4282], ["Ga", 0.3333, 0.5, 0.4282], ["Ga", 0.5, 0.8333, 0.4282], ["Ga", 0.5, 0.3333, 0.4282], ["Ga", 0.6667, 0.6667, 0.4282], ["Ga", 0.8333, 1.0, 0.4282], ["Ga", 0.6667, 0.1667, 0.4282], ["Ga", 0.8333, 0.5, 0.4282], ["Ga", 0.0, 0.8333, 0.4282], ["Ga", 1.0, 0.3333, 0.4282], ["N", 0.0, 0.5, 0.4147], ["N", 0.1667, 0.8333, 0.4147], ["N", 0.0, 0.0, 0.4147], ["N", 0.1667, 0.3333, 0.4147], ["N", 0.3333, 0.6667, 0.4147], ["N", 0.3333, 0.1667, 0.4147], ["N", 0.5, 0.5, 0.4147], ["N", 0.6667, 0.8333, 0.4147], ["N", 0.5, 0.0, 0.4147], ["N", 0.6667, 0.3333, 0.4147], ["N", 0.8333, 0.6667, 0.4147], ["N", 0.8333, 0.1667, 0.4147], ["Ga", 0.0, 0.5, 0.3733], ["Ga", 0.1667, 0.8333, 0.3733], ["Ga", 0.0, 0.0, 0.3733], ["Ga", 0.1667, 0.3333, 0.3733], ["Ga", 0.3333, 0.6667, 0.3733], ["Ga", 0.3333, 0.1667, 0.3733], ["Ga", 0.5, 0.5, 0.3733], ["Ga", 0.6667, 0.8333, 0.3733], ["Ga", 0.5, 0.0, 0.3733], ["Ga", 0.6667, 0.3333, 0.3733], ["Ga", 0.8333, 0.6667, 0.3733], ["Ga", 0.8333, 0.1667, 0.3733], ["N", 0.1667, 0.6667, 0.3598], ["N", 0.3333, 1.0, 0.3598], ["N", 0.1667, 0.1667, 0.3598], ["N", 0.3333, 0.5, 0.3598], ["N", 0.5, 0.8333, 0.3598], ["N", 0.5, 0.3333, 0.3598], ["N", 0.6667, 0.6667, 0.3598], ["N", 0.8333, 1.0, 0.3598], ["N", 0.6667, 0.1667, 0.3598], ["N", 0.8333, 0.5, 0.3598], ["N", 0.0, 0.8333, 0.3598], ["N", 1.0, 0.3333, 0.3598], ["H", 0.3333, 1.0, 0.3382], ["H", 0.1667, 0.1667, 0.3382], ["H", 0.3333, 0.5, 0.3382], ["H", 0.5, 0.8333, 0.3382], ["H", 0.6667, 0.6667, 0.3382], ["H", 0.6667, 0.1667, 0.3382], ["H", 0.8333, 0.5, 0.3382], ["H", 0.0, 0.8333, 0.3382], ["H", 1.0, 0.3333, 0.3382], ["Ga", 0.988, 0.4971, 0.997], ["Ga", 0.1714, 0.8348, 1.0], ["Ga", 0.004, 0.0071, 0.0078], ["Ga", 0.1585, 0.3331, 0.0012], ["Ga", 0.3212, 0.6637, 0.9978], ["Ga", 0.336, 0.1712, 0.0006], ["Ga", 0.4919, 0.5027, 0.9984], ["Ga", 0.6791, 0.8651, 0.0005], ["Ga", 0.5014, 0.0031, 0.9986], ["Ga", 0.6624, 0.3347, 0.9957], ["Ga", 0.8316, 0.6686, 0.0048], ["Ga", 0.8335, 0.1835, 0.9973], ["N", 0.1628, 0.6665, 0.0142], ["N", 0.3357, 0.0052, 0.0137], ["N", 0.172, 0.1709, 0.0146], ["N", 0.3299, 0.5038, 0.013], ["N", 0.4968, 0.8317, 0.0115], ["N", 0.4999, 0.3413, 0.0127], ["N", 0.6658, 0.6792, 0.0085], ["N", 0.8437, 0.0112, 0.017], ["N", 0.6616, 0.1704, 0.0133], ["N", 0.8242, 0.5009, 0.0133], ["N", 0.0013, 0.8357, 0.0126], ["N", 0.996, 0.3396, 0.0146], ["Ga", 0.1661, 0.6653, 0.0545], ["Ga", 0.3347, 0.0009, 0.0547], ["Ga", 0.1697, 0.1694, 0.0561], ["Ga", 0.3326, 0.5012, 0.0544], ["Ga", 0.4978, 0.8327, 0.054], ["Ga", 0.5015, 0.3343, 0.0541], ["Ga", 0.6649, 0.6677, 0.0546], ["Ga", 0.8333, 0.002, 0.0568], ["Ga", 0.6662, 0.1674, 0.054], ["Ga", 0.8325, 0.4972, 0.0546], ["Ga", 0.0018, 0.8331, 0.056], ["Ga", 0.9983, 0.3338, 0.0548], ["N", 0.0, 0.5, 0.0684], ["N", 0.1667, 0.8333, 0.0684], ["N", 0.0, 0.0, 0.0684], ["N", 0.1667, 0.3333, 0.0684], ["N", 0.3333, 0.6667, 0.0684], ["N", 0.3333, 0.1667, 0.0684], ["N", 0.5, 0.5, 0.0684], ["N", 0.6667, 0.8333, 0.0684], ["N", 0.5, 0.0, 0.0684], ["N", 0.6667, 0.3333, 0.0684], ["N", 0.8333, 0.6667, 0.0684], ["N", 0.8333, 0.1667, 0.0684], ["Ga", 0.0, 0.5, 0.1097], ["Ga", 0.1667, 0.8333, 0.1097], ["Ga", 0.0, 0.0, 0.1097], ["Ga", 0.1667, 0.3333, 0.1097], ["Ga", 0.3333, 0.6667, 0.1097], ["Ga", 0.3333, 0.1667, 0.1097], ["Ga", 0.5, 0.5, 0.1097], ["Ga", 0.6667, 0.8333, 0.1097], ["Ga", 0.5, 0.0, 0.1097], ["Ga", 0.6667, 0.3333, 0.1097], ["Ga", 0.8333, 0.6667, 0.1097], ["Ga", 0.8333, 0.1667, 0.1097], ["N", 0.1667, 0.6667, 0.1233], ["N", 0.3333, 1.0, 0.1233], ["N", 0.1667, 0.1667, 0.1233], ["N", 0.3333, 0.5, 0.1233], ["N", 0.5, 0.8333, 0.1233], ["N", 0.5, 0.3333, 0.1233], ["N", 0.6667, 0.6667, 0.1233], ["N", 0.8333, 1.0, 0.1233], ["N", 0.6667, 0.1667, 0.1233], ["N", 0.8333, 0.5, 0.1233], ["N", 0.0, 0.8333, 0.1233], ["N", 1.0, 0.3333, 0.1233], ["Ga", 0.1667, 0.6667, 0.1646], ["Ga", 0.3333, 1.0, 0.1646], ["Ga", 0.1667, 0.1667, 0.1646], ["Ga", 0.3333, 0.5, 0.1646], ["Ga", 0.5, 0.8333, 0.1646], ["Ga", 0.5, 0.3333, 0.1646], ["Ga", 0.6667, 0.6667, 0.1646], ["Ga", 0.8333, 1.0, 0.1646], ["Ga", 0.6667, 0.1667, 0.1646], ["Ga", 0.8333, 0.5, 0.1646], ["Ga", 0.0, 0.8333, 0.1646], ["Ga", 1.0, 0.3333, 0.1646], ["N", 0.0, 0.5, 0.1781], ["N", 0.1667, 0.8333, 0.1781], ["N", 0.0, 0.0, 0.1781], ["N", 0.1667, 0.3333, 0.1781], ["N", 0.3333, 0.6667, 0.1781], ["N", 0.3333, 0.1667, 0.1781], ["N", 0.5, 0.5, 0.1781], ["N", 0.6667, 0.8333, 0.1781], ["N", 0.5, 0.0, 0.1781], ["N", 0.6667, 0.3333, 0.1781], ["N", 0.8333, 0.6667, 0.1781], ["N", 0.8333, 0.1667, 0.1781], ["Ga", 0.0, 0.5, 0.2195], ["Ga", 0.1667, 0.8333, 0.2195], ["Ga", 0.0, 0.0, 0.2195], ["Ga", 0.1667, 0.3333, 0.2195], ["Ga", 0.3333, 0.6667, 0.2195], ["Ga", 0.3333, 0.1667, 0.2195], ["Ga", 0.5, 0.5, 0.2195], ["Ga", 0.6667, 0.8333, 0.2195], ["Ga", 0.5, 0.0, 0.2195], ["Ga", 0.6667, 0.3333, 0.2195], ["Ga", 0.8333, 0.6667, 0.2195], ["Ga", 0.8333, 0.1667, 0.2195], ["N", 0.1667, 0.6667, 0.233], ["N", 0.3333, 1.0, 0.233], ["N", 0.1667, 0.1667, 0.233], ["N", 0.3333, 0.5, 0.233], ["N", 0.5, 0.8333, 0.233], ["N", 0.5, 0.3333, 0.233], ["N", 0.6667, 0.6667, 0.233], ["N", 0.8333, 1.0, 0.233], ["N", 0.6667, 0.1667, 0.233], ["N", 0.8333, 0.5, 0.233], ["N", 0.0, 0.8333, 0.233], ["N", 1.0, 0.3333, 0.233], ["H", 0.3333, 1.0, 0.2546], ["H", 0.1667, 0.1667, 0.2546], ["H", 0.3333, 0.5, 0.2546], ["H", 0.5, 0.8333, 0.2546], ["H", 0.6667, 0.6667, 0.2546], ["H", 0.6667, 0.1667, 0.2546], ["H", 0.8333, 0.5, 0.2546], ["H", 0.0, 0.8333, 0.2546], ["H", 1.0, 0.3333, 0.2546], ["N", 0.378, 0.5386, 0.8143], ["N", 0.071, 0.4227, 0.9149], ["N", 0.874, 0.2905, 0.8213], ["N", 0.6173, 0.3431, 0.9543], ["O", 0.1725, 0.8806, 0.6306], ["N", 0.3037, 0.9517, 0.7164], ["O", 0.5212, 0.4766, 0.8485], ["Si", 0.8734, 0.5427, 0.6445], ["Si", 0.3082, 0.138, 0.7836], ["N", 0.6606, 0.2039, 0.7356], ["Si", 0.6655, 0.0299, 0.9437], ["O", 0.8431, 0.9185, 0.885], ["Si", 0.9985, 0.5232, 0.9027], ["O", 0.2937, 0.8263, 0.8013], ["N", 0.6809, 0.7169, 0.6846], ["N", 0.7489, 0.1105, 0.6297], ["Si", 0.8777, 0.0594, 0.8671], ["O", 0.1318, 0.2976, 0.8139], ["O", 0.2244, 0.4796, 0.77], ["Ti", 0.2273, 0.6441, 0.7879], ["Si", 0.2797, 0.5654, 0.8406], ["Si", 0.1552, 0.8496, 0.7003], ["Si", 0.2767, 0.5333, 0.6821], ["Si", 0.7887, 0.5545, 0.7924], ["O", 0.6774, 0.8258, 0.6342], ["O", 0.9606, 0.1552, 0.7686], ["O", 0.5871, 0.2707, 0.8532], ["Ti", 0.0867, 0.6049, 0.7365], ["N", 0.8792, 0.5525, 0.8224], ["O", 0.7799, 0.0384, 0.7292], ["O", 0.1896, 0.7545, 0.6782], ["O", 0.1349, 0.5195, 0.6983], ["N", 0.0318, 0.7405, 0.7255], ["O", 0.2881, 0.6073, 0.6518], ["Si", 0.7293, 0.5439, 0.9022], ["Ti", 0.2101, 0.419, 0.9401], ["Si", 0.7574, 0.3325, 0.9404], ["Ti", 0.9538, 0.1916, 0.8066], ["Si", 0.5557, 0.1263, 0.765], ["O", 0.8788, 0.7872, 0.8262], ["O", 0.5699, 0.7554, 0.8849], ["O", 0.2605, 0.6238, 0.9579], ["Ti", 0.7644, 0.6828, 0.7178], ["N", 0.1398, 0.5501, 0.8217], ["N", 0.6301, 0.7665, 0.8284], ["Si", 0.3912, 0.8777, 0.7295], ["Si", 0.5479, 0.5852, 0.8229], ["O", 0.435, 0.464, 0.9593], ["Si", 0.7953, 0.8653, 0.8163], ["N", 0.8267, 0.4703, 0.9153], ["N", 0.5116, 0.9967, 0.9583], ["O", 0.3761, 0.3038, 0.6215], ["O", 0.9206, 0.9128, 0.7378], ["Si", 0.1533, 0.6892, 0.9473], ["Ti", 0.2506, 0.2796, 0.6494], ["Si", 0.1005, 0.9558, 0.6493], ["O", 0.7911, 0.9095, 0.7835], ["N", 0.1074, 0.2953, 0.964], ["O", 0.0075, 0.5921, 0.9639], ["O", 0.56, 0.4072, 0.8996], ["Ti", 0.4531, 0.3347, 0.9397], ["N", 0.9178, 0.4318, 0.7256], ["N", 0.1199, 0.6927, 0.9118], ["O", 0.22, 0.1097, 0.6589], ["Ti", 0.6657, 0.1704, 0.8352], ["O", 0.7612, 0.3642, 0.6365], ["Si", 0.5648, 0.7458, 0.7076], ["N", 0.6708, 0.1223, 0.6792], ["O", 0.3488, 0.9812, 0.9085], ["O", 0.6372, 0.717, 0.7356], ["Ti", 0.223, 0.7311, 0.6434], ["O", 0.7638, 0.5901, 0.8695], ["Si", 0.6734, 0.6815, 0.648], ["O", 0.8363, 0.3297, 0.97], ["O", 0.3307, 0.2368, 0.8685], ["Ti", 0.0239, 0.8458, 0.7566], ["Si", 0.6668, 0.0744, 0.7134], ["Si", 0.7776, 0.2335, 0.654], ["O", 0.2638, 0.9135, 0.8547], ["O", 0.2658, 0.2968, 0.9158], ["O", 0.1575, 0.008, 0.7731], ["O", 0.6801, 0.9077, 0.927], ["O", 0.8983, 0.5358, 0.6783], ["O", 0.7545, 0.4256, 0.7712], ["Si", 0.8589, 0.0048, 0.7542], ["Ti", 0.6048, 0.957, 0.6509], ["O", 0.7262, 0.1799, 0.9264], ["Ti", 0.5602, 0.8545, 0.8545], ["O", 0.0518, 0.8802, 0.6801], ["O", 0.4887, 0.9611, 0.7572], ["O", 0.0594, 0.6084, 0.7732], ["N", 0.2106, 0.8511, 0.9611], ["Si", 0.498, 0.341, 0.8657], ["N", 0.5351, 0.8895, 0.7078], ["N", 0.7247, 0.0592, 0.8602], ["O", 0.2648, 0.3839, 0.6803], ["O", 0.0194, 0.7479, 0.867], ["O", 0.3743, 0.7251, 0.8506], ["O", 0.3143, 0.2887, 0.7841], ["O", 0.9849, 0.9637, 0.6304], ["O", 0.526, 0.5587, 0.6359], ["O", 0.7264, 0.681, 0.9167], ["Si", 0.0765, 0.3712, 0.8811], ["O", 0.9313, 0.3217, 0.6691], ["O", 0.5018, 0.986, 0.8351], ["O", 0.876, 0.7001, 0.7736], ["N", 0.0404, 0.198, 0.8771], ["O", 0.7568, 0.0309, 0.9714], ["O", 0.6438, 0.5557, 0.8004], ["O", 0.2339, 0.4581, 0.8669], ["Si", 0.8897, 0.6742, 0.8469], ["O", 0.4374, 0.1715, 0.7632], ["Si", 0.9653, 0.444, 0.6915], ["Si", 0.2645, 0.3985, 0.7932], ["Si", 0.1916, 0.1847, 0.8893], ["Ti", 0.3581, 0.0074, 0.9452], ["O", 0.6278, 0.1569, 0.7958], ["N", 0.032, 0.5893, 0.6294], ["Si", 0.9664, 0.463, 0.8326], ["Ti", 0.1759, 0.8759, 0.8881], ["O", 0.711, 0.4978, 0.7225], ["O", 0.9002, 0.0244, 0.8314], ["O", 0.3392, 0.1648, 0.9598], ["O", 0.1182, 0.2831, 0.6291], ["O", 0.1337, 0.0204, 0.8948], ["N", 0.98, 0.4481, 0.8686], ["O", 0.2859, 0.7182, 0.7422], ["Si", 0.7553, 0.3864, 0.7377], ["Si", 0.7065, 0.8124, 0.9044], ["N", 0.4371, 0.8944, 0.6315], ["Si", 0.343, 0.9466, 0.8252], ["O", 0.3388, 0.0835, 0.8131], ["N", 0.8014, 0.6429, 0.6353], ["O", 0.4081, 0.6215, 0.7024]]}, "structure_after_r2scan": {"lattice_angstrom": [[9.567, 5.524, 0.0], [-9.567, 5.524, 0.0], [0.0, 0.0, 47.331]], "sites_fractional": [["Ga", 0.0073, 0.508, 0.5933], ["Ga", 0.1646, 0.8419, 0.5915], ["Ga", 0.9991, 0.997, 0.5929], ["Ga", 0.1571, 0.3249, 0.5922], ["Ga", 0.3446, 0.6698, 0.5883], ["Ga", 0.3414, 0.1806, 0.5909], ["Ga", 0.4945, 0.4876, 0.5986], ["Ga", 0.6714, 0.8298, 0.5931], ["Ga", 0.4907, 0.9868, 0.5954], ["Ga", 0.6753, 0.3324, 0.5911], ["Ga", 0.8287, 0.6634, 0.5946], ["Ga", 0.8234, 0.1572, 0.5931], ["N", 0.179, 0.6771, 0.5794], ["N", 0.3356, 0.0068, 0.58], ["N", 0.1649, 0.1624, 0.5781], ["N", 0.3312, 0.4945, 0.581], ["N", 0.5095, 0.834, 0.578], ["N", 0.5153, 0.3412, 0.5781], ["N", 0.6627, 0.6611, 0.5801], ["N", 0.8347, 0.9978, 0.5793], ["N", 0.6567, 0.1588, 0.5792], ["N", 0.8372, 0.5015, 0.5791], ["N", 0.9944, 0.8276, 0.5788], ["N", 0.9923, 0.332, 0.5801], ["Ga", 0.1678, 0.6681, 0.5376], ["Ga", 0.3348, 0.0017, 0.5384], ["Ga", 0.1659, 0.1652, 0.5376], ["Ga", 0.3341, 0.498, 0.5385], ["Ga", 0.5028, 0.8349, 0.5372], ["Ga", 0.503, 0.3359, 0.5377], ["Ga", 0.6659, 0.6654, 0.5391], ["Ga", 0.8335, 0.9995, 0.5382], ["Ga", 0.6647, 0.1656, 0.5382], ["Ga", 0.8334, 0.5008, 0.5381], ["Ga", 0.9981, 0.8321, 0.5379], ["Ga", 0.9983, 0.3329, 0.5385], ["N", 0.0, 0.5, 0.5244], ["N", 0.1667, 0.8333, 0.5244], ["N", 0.0, 0.0, 0.5244], ["N", 0.1667, 0.3333, 0.5244], ["N", 0.3333, 0.6667, 0.5244], ["N", 0.3333, 0.1667, 0.5244], ["N", 0.5, 0.5, 0.5244], ["N", 0.6667, 0.8333, 0.5244], ["N", 0.5, 0.0, 0.5244], ["N", 0.6667, 0.3333, 0.5244], ["N", 0.8333, 0.6667, 0.5244], ["N", 0.8333, 0.1667, 0.5244], ["Ga", 0.0, 0.5, 0.483], ["Ga", 0.1667, 0.8333, 0.483], ["Ga", 0.0, 0.0, 0.483], ["Ga", 0.1667, 0.3333, 0.483], ["Ga", 0.3333, 0.6667, 0.483], ["Ga", 0.3333, 0.1667, 0.483], ["Ga", 0.5, 0.5, 0.483], ["Ga", 0.6667, 0.8333, 0.483], ["Ga", 0.5, 0.0, 0.483], ["Ga", 0.6667, 0.3333, 0.483], ["Ga", 0.8333, 0.6667, 0.483], ["Ga", 0.8333, 0.1667, 0.483], ["N", 0.1667, 0.6667, 0.4695], ["N", 0.3333, 1.0, 0.4695], ["N", 0.1667, 0.1667, 0.4695], ["N", 0.3333, 0.5, 0.4695], ["N", 0.5, 0.8333, 0.4695], ["N", 0.5, 0.3333, 0.4695], ["N", 0.6667, 0.6667, 0.4695], ["N", 0.8333, 1.0, 0.4695], ["N", 0.6667, 0.1667, 0.4695], ["N", 0.8333, 0.5, 0.4695], ["N", 0.0, 0.8333, 0.4695], ["N", 1.0, 0.3333, 0.4695], ["Ga", 0.1667, 0.6667, 0.4282], ["Ga", 0.3333, 1.0, 0.4282], ["Ga", 0.1667, 0.1667, 0.4282], ["Ga", 0.3333, 0.5, 0.4282], ["Ga", 0.5, 0.8333, 0.4282], ["Ga", 0.5, 0.3333, 0.4282], ["Ga", 0.6667, 0.6667, 0.4282], ["Ga", 0.8333, 1.0, 0.4282], ["Ga", 0.6667, 0.1667, 0.4282], ["Ga", 0.8333, 0.5, 0.4282], ["Ga", 0.0, 0.8333, 0.4282], ["Ga", 1.0, 0.3333, 0.4282], ["N", 0.0, 0.5, 0.4147], ["N", 0.1667, 0.8333, 0.4147], ["N", 0.0, 0.0, 0.4147], ["N", 0.1667, 0.3333, 0.4147], ["N", 0.3333, 0.6667, 0.4147], ["N", 0.3333, 0.1667, 0.4147], ["N", 0.5, 0.5, 0.4147], ["N", 0.6667, 0.8333, 0.4147], ["N", 0.5, 0.0, 0.4147], ["N", 0.6667, 0.3333, 0.4147], ["N", 0.8333, 0.6667, 0.4147], ["N", 0.8333, 0.1667, 0.4147], ["Ga", 0.0, 0.5, 0.3733], ["Ga", 0.1667, 0.8333, 0.3733], ["Ga", 0.0, 0.0, 0.3733], ["Ga", 0.1667, 0.3333, 0.3733], ["Ga", 0.3333, 0.6667, 0.3733], ["Ga", 0.3333, 0.1667, 0.3733], ["Ga", 0.5, 0.5, 0.3733], ["Ga", 0.6667, 0.8333, 0.3733], ["Ga", 0.5, 0.0, 0.3733], ["Ga", 0.6667, 0.3333, 0.3733], ["Ga", 0.8333, 0.6667, 0.3733], ["Ga", 0.8333, 0.1667, 0.3733], ["N", 0.1667, 0.6667, 0.3598], ["N", 0.3333, 1.0, 0.3598], ["N", 0.1667, 0.1667, 0.3598], ["N", 0.3333, 0.5, 0.3598], ["N", 0.5, 0.8333, 0.3598], ["N", 0.5, 0.3333, 0.3598], ["N", 0.6667, 0.6667, 0.3598], ["N", 0.8333, 1.0, 0.3598], ["N", 0.6667, 0.1667, 0.3598], ["N", 0.8333, 0.5, 0.3598], ["N", 0.0, 0.8333, 0.3598], ["N", 1.0, 0.3333, 0.3598], ["H", 0.3333, 1.0, 0.3382], ["H", 0.1667, 0.1667, 0.3382], ["H", 0.3333, 0.5, 0.3382], ["H", 0.5, 0.8333, 0.3382], ["H", 0.6667, 0.6667, 0.3382], ["H", 0.6667, 0.1667, 0.3382], ["H", 0.8333, 0.5, 0.3382], ["H", 0.0, 0.8333, 0.3382], ["H", 1.0, 0.3333, 0.3382], ["Ga", 0.9868, 0.4939, 0.9979], ["Ga", 0.1701, 0.8306, 0.9998], ["Ga", 0.0027, 0.0058, 0.0068], ["Ga", 0.157, 0.3294, 0.001], ["Ga", 0.3186, 0.6585, 0.9976], ["Ga", 0.3344, 0.1663, 0.0003], ["Ga", 0.49, 0.4972, 0.9984], ["Ga", 0.6769, 0.8603, 0.0003], ["Ga", 0.5, 0.9982, 0.9989], ["Ga", 0.6619, 0.3286, 0.9953], ["Ga", 0.8311, 0.6649, 0.0044], ["Ga", 0.832, 0.1785, 0.9966], ["N", 0.1616, 0.6631, 0.0145], ["N", 0.3341, 0.0009, 0.0137], ["N", 0.1715, 0.1678, 0.0147], ["N", 0.3284, 0.4997, 0.013], ["N", 0.4949, 0.8266, 0.0119], ["N", 0.4988, 0.3368, 0.0126], ["N", 0.6643, 0.6745, 0.0089], ["N", 0.842, 0.0078, 0.0168], ["N", 0.6606, 0.1653, 0.0135], ["N", 0.8221, 0.4965, 0.0134], ["N", 0.0003, 0.8337, 0.0124], ["N", 0.9944, 0.336, 0.0145], ["Ga", 0.1662, 0.6651, 0.0546], ["Ga", 0.3346, 0.0006, 0.0546], ["Ga", 0.1694, 0.1688, 0.0559], ["Ga", 0.3324, 0.5008, 0.0542], ["Ga", 0.4975, 0.832, 0.0539], ["Ga", 0.5013, 0.3337, 0.0539], ["Ga", 0.6646, 0.6675, 0.0543], ["Ga", 0.8335, 0.002, 0.0566], ["Ga", 0.6661, 0.1669, 0.0539], ["Ga", 0.8318, 0.4966, 0.0546], ["Ga", 0.0016, 0.8332, 0.0556], ["Ga", 0.998, 0.3333, 0.0547], ["N", 0.0, 0.5, 0.0684], ["N", 0.1667, 0.8333, 0.0684], ["N", 0.0, 0.0, 0.0684], ["N", 0.1667, 0.3333, 0.0684], ["N", 0.3333, 0.6667, 0.0684], ["N", 0.3333, 0.1667, 0.0684], ["N", 0.5, 0.5, 0.0684], ["N", 0.6667, 0.8333, 0.0684], ["N", 0.5, 0.0, 0.0684], ["N", 0.6667, 0.3333, 0.0684], ["N", 0.8333, 0.6667, 0.0684], ["N", 0.8333, 0.1667, 0.0684], ["Ga", 0.0, 0.5, 0.1097], ["Ga", 0.1667, 0.8333, 0.1097], ["Ga", 0.0, 0.0, 0.1097], ["Ga", 0.1667, 0.3333, 0.1097], ["Ga", 0.3333, 0.6667, 0.1097], ["Ga", 0.3333, 0.1667, 0.1097], ["Ga", 0.5, 0.5, 0.1097], ["Ga", 0.6667, 0.8333, 0.1097], ["Ga", 0.5, 0.0, 0.1097], ["Ga", 0.6667, 0.3333, 0.1097], ["Ga", 0.8333, 0.6667, 0.1097], ["Ga", 0.8333, 0.1667, 0.1097], ["N", 0.1667, 0.6667, 0.1233], ["N", 0.3333, 1.0, 0.1233], ["N", 0.1667, 0.1667, 0.1233], ["N", 0.3333, 0.5, 0.1233], ["N", 0.5, 0.8333, 0.1233], ["N", 0.5, 0.3333, 0.1233], ["N", 0.6667, 0.6667, 0.1233], ["N", 0.8333, 1.0, 0.1233], ["N", 0.6667, 0.1667, 0.1233], ["N", 0.8333, 0.5, 0.1233], ["N", 0.0, 0.8333, 0.1233], ["N", 1.0, 0.3333, 0.1233], ["Ga", 0.1667, 0.6667, 0.1646], ["Ga", 0.3333, 1.0, 0.1646], ["Ga", 0.1667, 0.1667, 0.1646], ["Ga", 0.3333, 0.5, 0.1646], ["Ga", 0.5, 0.8333, 0.1646], ["Ga", 0.5, 0.3333, 0.1646], ["Ga", 0.6667, 0.6667, 0.1646], ["Ga", 0.8333, 1.0, 0.1646], ["Ga", 0.6667, 0.1667, 0.1646], ["Ga", 0.8333, 0.5, 0.1646], ["Ga", 0.0, 0.8333, 0.1646], ["Ga", 1.0, 0.3333, 0.1646], ["N", 0.0, 0.5, 0.1781], ["N", 0.1667, 0.8333, 0.1781], ["N", 0.0, 0.0, 0.1781], ["N", 0.1667, 0.3333, 0.1781], ["N", 0.3333, 0.6667, 0.1781], ["N", 0.3333, 0.1667, 0.1781], ["N", 0.5, 0.5, 0.1781], ["N", 0.6667, 0.8333, 0.1781], ["N", 0.5, 0.0, 0.1781], ["N", 0.6667, 0.3333, 0.1781], ["N", 0.8333, 0.6667, 0.1781], ["N", 0.8333, 0.1667, 0.1781], ["Ga", 0.0, 0.5, 0.2195], ["Ga", 0.1667, 0.8333, 0.2195], ["Ga", 0.0, 0.0, 0.2195], ["Ga", 0.1667, 0.3333, 0.2195], ["Ga", 0.3333, 0.6667, 0.2195], ["Ga", 0.3333, 0.1667, 0.2195], ["Ga", 0.5, 0.5, 0.2195], ["Ga", 0.6667, 0.8333, 0.2195], ["Ga", 0.5, 0.0, 0.2195], ["Ga", 0.6667, 0.3333, 0.2195], ["Ga", 0.8333, 0.6667, 0.2195], ["Ga", 0.8333, 0.1667, 0.2195], ["N", 0.1667, 0.6667, 0.233], ["N", 0.3333, 1.0, 0.233], ["N", 0.1667, 0.1667, 0.233], ["N", 0.3333, 0.5, 0.233], ["N", 0.5, 0.8333, 0.233], ["N", 0.5, 0.3333, 0.233], ["N", 0.6667, 0.6667, 0.233], ["N", 0.8333, 1.0, 0.233], ["N", 0.6667, 0.1667, 0.233], ["N", 0.8333, 0.5, 0.233], ["N", 0.0, 0.8333, 0.233], ["N", 1.0, 0.3333, 0.233], ["H", 0.3333, 1.0, 0.2546], ["H", 0.1667, 0.1667, 0.2546], ["H", 0.3333, 0.5, 0.2546], ["H", 0.5, 0.8333, 0.2546], ["H", 0.6667, 0.6667, 0.2546], ["H", 0.6667, 0.1667, 0.2546], ["H", 0.8333, 0.5, 0.2546], ["H", 0.0, 0.8333, 0.2546], ["H", 1.0, 0.3333, 0.2546], ["N", 0.3683, 0.515, 0.8157], ["N", 0.0607, 0.4033, 0.9154], ["N", 0.8651, 0.2654, 0.8214], ["N", 0.6102, 0.3304, 0.9542], ["O", 0.169, 0.8728, 0.631], ["N", 0.3009, 0.9403, 0.7162], ["O", 0.5137, 0.455, 0.8492], ["Si", 0.8675, 0.5342, 0.6447], ["Si", 0.2996, 0.1188, 0.7837], ["N", 0.6518, 0.1874, 0.7357], ["Si", 0.6568, 0.0142, 0.9437], ["O", 0.8331, 0.9, 0.8869], ["Si", 0.9902, 0.5048, 0.9025], ["O", 0.2796, 0.8041, 0.802], ["N", 0.6724, 0.7087, 0.6848], ["N", 0.7436, 0.1026, 0.6295], ["Si", 0.8673, 0.0382, 0.8679], ["O", 0.1206, 0.2751, 0.8141], ["O", 0.2205, 0.4631, 0.7707], ["Ti", 0.2157, 0.622, 0.7886], ["Si", 0.2708, 0.5447, 0.8414], ["Si", 0.1508, 0.839, 0.7008], ["Si", 0.2674, 0.521, 0.6819], ["Si", 0.7789, 0.5328, 0.7928], ["O", 0.6747, 0.8205, 0.6342], ["O", 0.9591, 0.1411, 0.7678], ["O", 0.5782, 0.2482, 0.8542], ["Ti", 0.0787, 0.5876, 0.7367], ["N", 0.8677, 0.5282, 0.8229], ["O", 0.7707, 0.0219, 0.7299], ["O", 0.1813, 0.7417, 0.6782], ["O", 0.1264, 0.5063, 0.6983], ["N", 0.0289, 0.7277, 0.7262], ["O", 0.2776, 0.5942, 0.6514], ["Si", 0.7207, 0.5269, 0.9023], ["Ti", 0.2006, 0.4036, 0.9401], ["Si", 0.7488, 0.3166, 0.94], ["Ti", 0.9437, 0.1655, 0.8065], ["Si", 0.5476, 0.1091, 0.7652], ["O", 0.8727, 0.7675, 0.8263], ["O", 0.5587, 0.736, 0.8854], ["O", 0.2504, 0.608, 0.9584], ["Ti", 0.7524, 0.6691, 0.7185], ["N", 0.1295, 0.527, 0.8223], ["N", 0.623, 0.7453, 0.829], ["Si", 0.3834, 0.8633, 0.7299], ["Si", 0.5393, 0.5637, 0.8236], ["O", 0.4305, 0.4525, 0.9597], ["Si", 0.7882, 0.8457, 0.8172], ["N", 0.8188, 0.4546, 0.9152], ["N", 0.5061, 0.9866, 0.959], ["O", 0.3772, 0.2967, 0.6222], ["O", 0.9041, 0.8884, 0.7383], ["Si", 0.1439, 0.6747, 0.9472], ["Ti", 0.25, 0.2717, 0.6496], ["Si", 0.0978, 0.9484, 0.65], ["O", 0.7896, 0.9024, 0.785], ["N", 0.0999, 0.2806, 0.9644], ["O", 0.9991, 0.5809, 0.9644], ["O", 0.5521, 0.3879, 0.8999], ["Ti", 0.4468, 0.323, 0.9398], ["N", 0.9078, 0.4158, 0.7253], ["N", 0.1111, 0.6744, 0.9119], ["O", 0.2181, 0.1016, 0.6595], ["Ti", 0.6571, 0.15, 0.8353], ["O", 0.754, 0.3548, 0.6364], ["Si", 0.5554, 0.7343, 0.7071], ["N", 0.6678, 0.1095, 0.6793], ["O", 0.3405, 0.9577, 0.909], ["O", 0.623, 0.6992, 0.7355], ["Ti", 0.2162, 0.7214, 0.6435], ["O", 0.7576, 0.578, 0.87], ["Si", 0.6689, 0.6748, 0.6483], ["O", 0.8269, 0.3172, 0.9699], ["O", 0.3221, 0.2151, 0.8697], ["Ti", 0.0135, 0.8266, 0.7573], ["Si", 0.6598, 0.0605, 0.7136], ["Si", 0.7711, 0.2237, 0.6541], ["O", 0.2606, 0.8999, 0.8555], ["O", 0.2573, 0.2789, 0.9165], ["O", 0.1468, 0.9907, 0.7734], ["O", 0.6648, 0.8853, 0.9283], ["O", 0.8899, 0.5248, 0.6784], ["O", 0.7443, 0.4054, 0.7714], ["Si", 0.8529, 0.9901, 0.7543], ["Ti", 0.6029, 0.9479, 0.6503], ["O", 0.7184, 0.1636, 0.9264], ["Ti", 0.5506, 0.8345, 0.8546], ["O", 0.0484, 0.872, 0.6807], ["O", 0.4798, 0.9435, 0.758], ["O", 0.0487, 0.5822, 0.7735], ["N", 0.2043, 0.8372, 0.9612], ["Si", 0.4891, 0.319, 0.8662], ["N", 0.5279, 0.8776, 0.7084], ["N", 0.7129, 0.0355, 0.8607], ["O", 0.2587, 0.3729, 0.6807], ["O", 0.0148, 0.7245, 0.8664], ["O", 0.3634, 0.7048, 0.851], ["O", 0.3069, 0.2696, 0.785], ["O", 0.9837, 0.9581, 0.6309], ["O", 0.521, 0.5548, 0.6356], ["O", 0.7128, 0.6605, 0.9175], ["Si", 0.0663, 0.35, 0.8816], ["O", 0.9255, 0.3133, 0.6685], ["O", 0.4944, 0.9638, 0.8346], ["O", 0.8678, 0.6791, 0.7744], ["N", 0.031, 0.1767, 0.8782], ["O", 0.7519, 0.0207, 0.9712], ["O", 0.6341, 0.5338, 0.801], ["O", 0.2242, 0.4378, 0.8678], ["Si", 0.8824, 0.6532, 0.8468], ["O", 0.4285, 0.153, 0.7633], ["Si", 0.9568, 0.4327, 0.6914], ["Si", 0.2559, 0.3782, 0.7939], ["Si", 0.1822, 0.1643, 0.89], ["Ti", 0.351, 0.9934, 0.9449], ["O", 0.6186, 0.1397, 0.7962], ["N", 0.0255, 0.5815, 0.6297], ["Si", 0.9558, 0.4385, 0.8328], ["Ti", 0.1666, 0.8551, 0.8881], ["O", 0.7048, 0.4863, 0.7231], ["O", 0.8934, 0.0029, 0.833], ["O", 0.3336, 0.1526, 0.96], ["O", 0.1178, 0.2755, 0.6292], ["O", 0.1264, 0.0003, 0.8963], ["N", 0.969, 0.4251, 0.869], ["O", 0.2756, 0.7034, 0.7423], ["Si", 0.7461, 0.3705, 0.7377], ["Si", 0.6939, 0.7926, 0.9052], ["N", 0.4337, 0.8829, 0.6313], ["Si", 0.3352, 0.927, 0.8254], ["O", 0.3302, 0.0631, 0.8132], ["N", 0.7956, 0.6349, 0.6355], ["O", 0.398, 0.6125, 0.702]]}, "definitions": "The barrier for holes is the channel's valence edge less the insulator's, and that for electrons is the insulator's conduction edge less the channel's. By our own rule, the glass's valence edge passes over one filled level for every 20 anions, which in oxides usually puts it 0.2 to 0.7 eV under the highest, and with nitrogen can put it further. Its conduction edge passes over up to as many empty levels that are spread over fewer than ten atoms.", "run_times": ["r²SCAN and HSE06 on the channel's crystal (4 atoms): 11 s on 16 vCPUs (Intel Xeon).", "melt, quench and vibrations of the glass with PET-MAD, 6 runs (118 atoms): 959 to 1,704 s each on 4 vCPUs (Intel Xeon).", "r²SCAN relaxation of the glass in the DFT code, 6 runs (118 atoms): 251 to 644 s each on 16 vCPUs (Intel Xeon).", "levels of the glass in the DFT code, once with HSE06 and twice with dielectric-dependent PBE0, 6 runs (118 atoms): 392 to 620 s each on 16 vCPUs (Intel Xeon).", "melt and quench of the insulator on the channel with PET-MAD, 10 runs (302 atoms): 765 to 1,683 s each on 16 vCPUs (AMD EPYC, Intel Xeon).", "r²SCAN relaxation of the stack in the DFT code, 10 runs (392 atoms): 387 to 962 s each on 16 vCPUs (Intel Xeon)."]}